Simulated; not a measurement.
{"formula": "KBr", "space_group": "Fm-3m", "property": "the gap in a hybrid that is tuned to an exact condition in this crystal", "method": {"name": "an optimally tuned hybrid, starting from the crystal as relaxed in r²SCAN+rVV10", "program": "Our DFT code; Quantum ESPRESSO 7.5 and the patched development version 8.0dev_s227 for the tuning; Wannier90 4.0.3", "run_in": "an optimally tuned hybrid with spin–orbit coupling", "in_general": "It is a PBE-based variant of Wing et al.'s hybrid (arXiv:2012.03278). Exact exchange has a share 1/ε∞ at long range. At short range it is tuned until removing an electron from a valence Wannier function costs its level's depth. Elements beyond Ni bring spin–orbit coupling. On 16 simple solids' measured cells, ours missed measured gaps by 0.13 eV on average, 0.4 at worst, allowing for omitted zero-point motion. Quantum ESPRESSO gives the energies, Wannier90 the function, pydefect the images' term and our DFT code the bands. Our own scripts find the share and the function's level and spread, and take spin–orbit coupling and off-mesh edges from a simpler hybrid.", "caveats": ["With r²SCAN's permittivity in place of a hybrid's, this version's gaps lay 0.1 eV under the published method's on average in 16 solids, and 0.3 eV under at most."]}, "notes": ["The crystal as relaxed in r²SCAN+rVV10 was calculated, with no atom moved, in a hybrid based on PBE whose share of exact exchange changes smoothly with the distance between electrons, from one value to another, and is half-way at 1.3 Å. That distance, set by a range parameter of 0.2 per bohr, is held fixed. Quantum ESPRESSO and Wannier90 tuned the share, and our DFT code gave the bands.", "The share at short range was tuned on a Wannier function of the topmost isolated valence bands (3 per formula unit), the one whose mean level was highest in a first trial. Its centre is at Br, and its spread is 1.79 Å².", "This is the gap of a rigid lattice. Zero-point motion narrows MgO's by 0.5 eV and LiF's by 1.2 (Miglio et al., arXiv:2011.12765; Engel et al., arXiv:2205.04265)."], "values": {"band_gap_by_the_optimally_tuned_hybrid_in_eV": 7.84, "excess_of_the_least_direct_gap_over_the_band_gap_by_the_optimally_tuned_hybrid_in_eV": 0, "tuned_share_of_exact_exchange_at_short_range_in_%": 53.7, "spread_of_the_Wannier_function_that_it's_tuned_on_in_Å²": 1.79}, "structure": {"cell": {"a": 6.54}, "sites": [["K", "4a", 0, 0, 0], ["Br", "4b", 0.5, 0.5, 0.5]], "relaxed_in": "r²SCAN+rVV10", "starting_structure": "a measured one from the Crystallography Open Database"}, "notes_on_the_results": {"notes": ["At long range the share is 40.3%, the inverse of the electronic permittivity, which by perturbation theory in r²SCAN is 2.48.", "In exact theory, taking an electron out of the highest filled level costs just that level's depth. A solid's bands are too spread out to show whether a hybrid obeys this, so it is asked of the function. In a cell of 26 atoms, with 0.86 eV added for the hole's periodic images, taking the electron out cost 0.41 eV more than the depth at a share of 36%, and 0.04 eV more than the depth at a share of 52%. A straight line through those gives the tuned share, 53.7%. An error of a tenth in the images' term would move that by 3.7 points.", "Band gap in the tuned hybrid, with spin–orbit coupling: 7.84 eV, direct, at Γ. Without the coupling the band gap is 8.02 eV."]}, "run_times": {"this_calculation": ["Our DFT code, r²SCAN DFPT permittivity and Born charges with their ground state (2 atoms, 5×5×5 k-mesh, 6×6×6 k-mesh for the field's response in a reduced basis): 12 s on 4 vCPUs (Intel Xeon).", "pydefect, image-charge correction: 2 s on 4 vCPUs (AMD EPYC).", "Our DFT code, PBE-based global hybrid single point (2 atoms, 4×4×4 k-mesh): 2 s on 16 vCPUs (Intel Xeon).", "Our DFT code, range-separated hybrid single point (2 atoms, 4×4×4 k-mesh): 3 s on 16 vCPUs (Intel Xeon).", "Our DFT code, r²SCAN+SOC single point with band energies (2 atoms, 5×5×5 k-mesh, with a search for the band edges over many further k-points): 4 s on 4 vCPUs (Intel Xeon).", "Our DFT code, PBE-based global hybrid+SOC single point (2 atoms, 4×4×4 k-mesh): 16 s on 16 vCPUs (Intel Xeon)."]}}